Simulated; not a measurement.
{"step": "Al(CH3)(Cp)* → Al(Cp)* + CH3*", "abbreviations": {"Cp": "cyclopentadienyl, C5H5"}, "face": "θ-CuAl₂(101)", "about": "Part of a network of reactions for the thermal atomic layer deposition of CuAl2 on itself. The slab was cut from the crystal at rev-vdW-DF2's lattice (a = 6.044, c = 4.870 Å), and is 6.3 Å thick, with its lowest 42% of atoms held and Al and Cu outermost. In rev-vdW-DF2 its surface energy is 20% above that of the lowest face that was tried, (001), at chemical potentials midway between those of the film's equilibria with its two neighbouring solids. In rev-vdW-DF2's tests of this slab with Cl, CO and an adatom, a finer k-mesh than the energies' moved an energy of adsorption by up to 0.03 eV (2.5%), a wider cell (where the site was the same) by 0.01 eV (1.1%), and more held layers by 0.11 eV (10.4%), where the percentages are of those energies' mean size. By rev-vdW-DF2's static energies this ending would take up more Al even at the film's Al-poor limit, so a lone fragment here binds to a face that would probably be partly covered. The film is taken to be this form of the crystal, though it may grow in another, or be amorphous.", "method": "Plane-wave PAW DFT in our DFT code. rev-vdW-DF2 made the structures and vibrations, from starts that learned potentials proposed, and r²SCAN+rVV10, optB88-vdW and RPBE are single points on those structures. optB88-vdW is close kin to rev-vdW-DF2, so their agreement shows little, and RPBE has no dispersion, so it binds large fragments too weakly. A star marks what is adsorbed. Each fragment is alone in its cell on a clean face, where a film that grows is crowded and rough. Energies are electronic, with no zero-point energy unless they say so. The slab is Al48Cu24, with its lowest 30 atoms held, in a cell of 1.41 nm² by 22.5 Å, with a dipole correction. Its k-mesh is 2×2 shifted for structures and 3×3 shifted for energies, which are extrapolated from a Gaussian smearing of 0.2 eV. Each energy had a search for lower electronic states. rev-vdW-DF2's also tested for a magnet, and the other methods have spin only where it found one. Wavenumbers are with the slab held still, so by the reduced mass the stretch of a bond to one of its atoms is too low, by up to about half where that atom is much the lighter. Reactants and products are each at their lowest found, and apart, from runs that aren't among those timed here. Atoms count as bonded within 1.22 times the sum of their covalent radii plus 0.1 Å, and hollows of different stacking aren't told apart.", "search": "The learned potential PET-MAD began 18 scans and 40 guesses with the bonds half made, and refined the lowest, which it also tried at 24 other places. Another learned potential climbed from 32 copies of the lowest tops. DFT tried 4 of the lowest paths, and a lower one may exist. Moves between sites and conformers are taken to be faster than the step. One calculator jumped between all these structures, which is the likely cause of any warning on its trajectory's energy.", "known_errors": ["Against 15 barriers of small molecules on Ru, Rh, Ir and NiAl, derived from measurements (three are those of functionals that match molecular beams, one of them RPBE), the mean absolute error was 0.41 eV (46% of the mean size) in rev-vdW-DF2, 0.50 (55%) in r²SCAN+rVV10, 0.35 (39%) in optB88-vdW and 0.16 (18%) in RPBE. On average rev-vdW-DF2 put the 7 from the gas 0.56 eV (77%) too low, the 5 splittings on the surface 0.29 eV (31%) too low and the 3 recombinations 0.28 eV (22%) too high. In rev-vdW-DF2, 29 differences between them of over 0.2 eV (0.87 on average) were 58% off, and 86% had the right sign. So rev-vdW-DF2 missed our pass mark (0.2 eV and 25%, with differences under 50% off and 85% right in sign). RPBE met it. Trends between faces are barely tested. No measured case had a halogen, a precursor or a large ligand, or was on Mo or a silicide.", "In all 26 whole reactions that were checked against tabulated enthalpies (of metal halides, carbonyls and RuO₄), all four methods put the way from the gaseous precursor to the film too far uphill, by a mean 1.6 to 1.9 eV a molecule (47% to 57% of the mean size). Their spread doesn't show this error, and how it's shared among the steps is unknown.", "A random 162 steps were searched again on PET-MAD alone, about three times as hard and from another seed. In rev-vdW-DF2 its top was over 0.1 eV lower (about 14% of a typical barrier) in 24, and that much higher in 11. Only 10 of the lower ones were converged saddles that lead to the products, and those were at most 0.5 eV lower.", "As a test of the program alone, VASP made r²SCAN+rVV10 single points on the same structures for 1099 steps of smaller fragments without spin. Its barriers differed from our DFT code's by a mean 0.004 eV (0.6% of their mean size), and by at most 0.03."], "outcome": "The top is a saddle that was converged on DFT's forces, with a negative curvature along its mode. DFT relaxations from its two sides gave the structures before and after it. Those could stop at 0.05 eV/Å, so either may be a shelf and no true minimum.", "top_above_the_reactants_eV": {"rev-vdW-DF2": 0.59, "r²SCAN+rVV10": 0.56, "optB88-vdW": 0.6, "RPBE": 0.5, "range": "0.10 eV, 18% of their mean size (0.04 eV without RPBE)"}, "reaction_energy_eV": {"rev-vdW-DF2": -0.11, "r²SCAN+rVV10": -0.11, "optB88-vdW": -0.04, "RPBE": -0.43, "range": "0.39 eV, 226% of their mean size (0.07 eV without RPBE)", "signs": "agree"}, "rates": {"about": "By transition-state theory, at kT/h over the highest in free energy of the top and the two sides, with no tunnelling, diffusion or count of equivalent paths. Where two fragments meet, a constant is per site, and is to be multiplied by both coverages. The adsorbate's atoms vibrate harmonically on a rigid slab, with imaginary modes and those under 50 cm⁻¹ raised to that, which understates the entropy of what is loosely bound.", "°C": [200, 300, 400], "forward": {"rev-vdW-DF2_zero_point_change_to_the_top_eV": -0.01, "rev-vdW-DF2_prefactor_over_the_top_at_300_°C_per_s": "9.4e+11", "log10_rate_constant_per_s": {"rev-vdW-DF2": [5.8, 6.9, 7.7], "r²SCAN+rVV10": [6.2, 7.2, 7.9], "optB88-vdW": [5.7, 6.8, 7.6], "RPBE": [6.8, 7.7, 8.3], "range": [1.1, 0.9, 0.7], "range_without_RPBE": [0.5, 0.4, 0.3]}}, "backward": {"rev-vdW-DF2_zero_point_change_to_the_top_eV": -0.03, "rev-vdW-DF2_prefactor_over_the_top_at_300_°C_per_s": "6.7e+11", "log10_rate_constant_per_s": {"rev-vdW-DF2": [4.7, 6.0, 6.9], "r²SCAN+rVV10": [5.0, 6.2, 7.1], "optB88-vdW": [5.2, 6.4, 7.2], "RPBE": [2.3, 3.9, 5.1], "range": [2.9, 2.5, 2.1], "range_without_RPBE": [0.5, 0.4, 0.3]}}}, "in_rev-vdW-DF2": {"apart": {"Al(CH3)(Cp)*": "Al to 1 Al and 1 Cu; C to 1 Al", "Al(Cp)*": "Al to 3 Al and 1 Cu", "CH3*": "C to 1 Al"}, "along_the_path": {"before": {"eV_against_the_top_on_the_structures_mesh": -0.37, "parting_Al1–C2_Å": 1.98, "bonded": "Al to 2 Al and 1 Cu; C to 1 Al"}, "top": {"eV_against_the_top_on_the_structures_mesh": 0.0, "parting_Al1–C2_Å": 2.12, "bonded": "Al to 2 Al and 1 Cu; C to 1 Al"}, "after": {"eV_against_the_top_on_the_structures_mesh": -0.71, "parting_Al1–C2_Å": 3.83, "bonded": "Al to 2 Al and 1 Cu; C to 1 Al"}}, "at_the_top": {"bonds_to_the_slab_Å": {"Al1–Cu(s)": [2.33], "Al1–Al(s)": [2.71, 2.95], "C2–Al(s)": [2.33]}, "own_bonds_Å": {"Al1–C2": 2.12, "Al1–C6": 2.13, "C6–C8": 1.42, "C8–C10": 1.41, "C10–C12": 1.41, "Al1–C14": 2.18, "C6–C14": 1.46, "C12–C14": 1.41}, "bader_charge_e": 0.23, "bader_charges_e": {"Al1": 1.78, "C2": -0.89, "C6": -0.4, "C8": -0.06, "C10": -0.08, "C12": -0.06, "C14": -0.35}, "work_function_eV": {"clean": 4.6, "with_it": 4.03}, "d_band_centre_of_the_bonded_atoms_when_clean_eV": -3.3, "largest_move_of_a_slab_atom_Å": 0.12, "wavenumbers_cm-1": "46i 42 54 79 103 115 121 138 178 185 235 410 447 511 560 586 604 730 760 777 820 825 848 896 971 1007 1056 1057 1108 1195 1241 1327 1349 1367 1374 1424 1437 2859 2910 2976 3097 3108 3116 3124 3135", "structure_Å": "Al1 0.00 0.00 1.70; C2 1.26 -1.67 2.09; H3 2.31 -1.35 2.03; H4 0.95 -1.64 3.16; H5 1.25 -2.76 1.89; C6 0.48 1.22 3.38; H7 1.49 0.93 3.69; C8 0.10 2.50 2.91; H9 0.79 3.27 2.56; C10 -1.30 2.59 2.92; H11 -1.89 3.45 2.60; C12 -1.82 1.37 3.40; H13 -2.88 1.11 3.49; C14 -0.75 0.49 3.69; H15 -0.82 -0.44 4.25; Al(s) 0.91 1.46 -0.70; Cu(s) -1.11 -0.11 -0.34; Al(s) 0.53 -1.96 -0.10"}}, "run_times": ["a search for a fragment's poses with the learned potential PET-MAD (87 atoms): 1,265 s on 16 vCPUs (Intel Xeon).", "a search for a step's saddles with the learned potential PET-MAD (87 atoms): 811 s on 16 vCPUs (AMD EPYC).", "rev-vdW-DF2 search for a saddle and its ends in our DFT code, with the learned potential PET-MAD choosing the steps, 2 runs (87 atoms): 709 to 1,343 s each on 16 vCPUs (AMD EPYC, Intel Xeon).", "rev-vdW-DF2 relaxation of a slab in our DFT code (72 atoms): 53 s on 16 vCPUs (Intel Xeon).", "rev-vdW-DF2 single point on a slab in our DFT code, with a search for lower electronic states, 3 runs (72 to 87 atoms): 18 to 276 s each on 16 vCPUs (AMD EPYC, Intel Xeon).", "r²SCAN+rVV10 single point on a slab in our DFT code, with a search for lower electronic states, 2 runs (72 to 87 atoms): 124 to 152 s each on 16 vCPUs (AMD EPYC, Intel Xeon).", "optB88-vdW single point on a slab in our DFT code, with a search for lower electronic states, 2 runs (72 to 87 atoms): 28 to 141 s each on 16 vCPUs (AMD EPYC, Intel Xeon).", "RPBE single point on a slab in our DFT code, with a search for lower electronic states, 2 runs (72 to 87 atoms): 21 to 31 s each on 16 vCPUs (AMD EPYC).", "searches for saddles and their ends with a learned potential, and not DFT (87 atoms): 34 s on one shared H100.", "rev-vdW-DF2 force constants of an adsorbate by finite differences in our DFT code, 3 runs (87 atoms): 324 to 495 s each on 16 vCPUs (AMD EPYC)."]}